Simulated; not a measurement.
{"formula": "Cd3ZnSe4", "space_group": "P-43m", "property": "dielectric response", "method": {"name": "r²SCAN perturbation theory for the field, and r²SCAN+rVV10 finite displacements for the vibrations, at 0 K", "program": "dft", "known_error": "In our tests against measurements, in r²SCAN, electronic permittivities of main-group and closed-shell compounds were typically 4% too high (65 crystals), and static ones under 20 were 4% off (85, mostly measured at room temperature)."}, "notes": ["In our tests on crystals that have gaps under 1.5 eV and no Pb or Bi, the electronic permittivity was up to 40% off.", "The indices and the reflectance, at normal incidence, hold well below the gap and above the vibrations, and the polarisability is by Clausius and Mossotti's relation.", "Tensors have x along a and y in the plane of a and b, and a Born tensor is that of the atom at its site's listed position, with a row for each direction of the field.", "The listed frequencies are harmonic, at Γ and transverse, with each degenerate set given once. Stability away from Γ wasn't calculated.", "The static permittivity is for a cell that keeps its shape, so it leaves out any part from a piezoelectric strain.", "The remaining notes are on the crystal's structure and ground state.", "The gap in r²SCAN+rVV10 is typically 20 to 30% too narrow, by our tests."], "caution": "Some of these results are doubtful; see the notes after them.", "structure": {"cell": {"a": 5.984}, "sites": [["Cd", "3c", 0, 0.5, 0.5], ["Zn", "1a", 0, 0, 0], ["Se", "4e", 0.2376, 0.2376, 0.2376]], "relaxed_in": "r²SCAN+rVV10", "starting_structure": "a calculated one from the Materials Project"}, "values": {"static_permittivity": 9.84, "electronic_permittivity": 6.53, "ionic_permittivity": 3.31, "refractive_index": 2.56, "principal_refractive_indices": [2.555, 2.555, 2.555], "birefringence": 0.0, "reflectance_below_the_gap": 0.191, "electronic_polarisability_Å3_per_formula_unit": 33.2, "static_permittivity_tensor": [[9.84, 0, 0], [0, 9.84, 0], [0, 0, 9.84]], "electronic_permittivity_tensor": [[6.53, 0, 0], [0, 6.53, 0], [0, 0, 6.53]], "born_charges_e": [{"site": "Cd", "mean": 2.23, "tensor": [[2.02, 0, 0], [0, 2.33, 0], [0, 0, 2.33]]}, {"site": "Zn", "mean": 2.1}, {"site": "Se", "mean": -2.2, "tensor": [[-2.2, -0.07, -0.07], [-0.07, -2.2, -0.07], [-0.07, -0.07, -2.2]]}], "infrared_active_frequencies_cm-1": [51, 155, 174, 197], "permittivity_that_each_adds": [0.05, 0.31, 2.31, 0.64], "other_optical_frequencies_cm-1": [40, 181, 183, 191], "highest_polar_longitudinal_frequency_cm-1": 221}, "ground_state": {"method": "r²SCAN+rVV10", "program": "dft", "energy_above_hull_meV_per_atom": 9, "magnetic_order": "none"}, "notes_on_the_results": {"notes": ["The least direct gap is only 1.17 eV in r²SCAN, whose gaps are usually too narrow, so the electronic permittivity and the figures that follow from it may be too large. In our tests r²SCAN's ε∞ was 7% above measurement in GaAs, but 29% in Cu₂O, whose band edge has d states.", "Of the 3.31 that the ions add to the mean permittivity, 2.31 comes from the vibration at 174 cm⁻¹ (kinetic energy 62% Se and 33% Cd), 0.64 from that at 197 cm⁻¹ (56% Se and 43% Zn) and 0.31 from that at 155 cm⁻¹ (73% Cd and 18% Zn). The polar vibrations' mean frequency, weighted by what each adds and taken over inverse squares, is 176 cm⁻¹. That leaves out those under 155 cm⁻¹, which together add only 0.05.", "The lowest optical vibration's kinetic energy is 70% Cd and 30% Se, and the highest one's 56% Se and 43% Zn."]}, "run_times": {"this_property": ["r²SCAN+rVV10 finite-difference Γ-point phonons with their ground state (8 atoms, 108 k-points): 77 s on 4 vCPUs (Intel Xeon 6975P-C).", "r²SCAN DFPT permittivity and Born charges with their ground state (8 atoms, 108 k-points, 500-point k-mesh for the density and further k-points of its own for the field's response): 2.0 min on 4 vCPUs (Intel Xeon Platinum 8488C).", "Together these used 13 vCPU-minutes."]}}